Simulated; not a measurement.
{"formula": "CaGaAl", "space_group": "P4/nmm", "property": "plasma frequency and Fermi velocity", "method": {"name": "r²SCAN", "program": "The DFT code and BoltzTraP2 26.3.1", "known_error": "In our tests on 28 metals, its plasma frequencies missed the measured ones by 13% in the median and were mostly too high, most of all in the magnets Fe and FeSn, at 1.7 and 2.6 times the measured."}, "notes": ["The sums over the Fermi surface are at 300 K, without spin–orbit coupling. The plasma frequency is Drude's, unscreened. All electrons are taken to have one mean free path λ, which isn't calculated. Correlations that make electrons heavier are left out."], "caution": "Some of these results are doubtful; see the notes after them.", "values": {"plasma_frequency_eV": 3.2, "rms_fermi_velocity_1e5_m_per_s": 5.63, "resistivity_times_mean_free_path_1e-16_ohm_m2": 29.4, "lowest_plasma_frequency_eV": 1.33, "highest_plasma_frequency_eV": 3.8, "resistivity_times_mean_free_path_along_best_axis_1e-16_ohm_m2": 21.6, "resistivity_times_mean_free_path_along_worst_axis_1e-16_ohm_m2": 108}, "structure": {"origin_choice": 2, "cell": {"a": 4.24, "c": 7.369}, "sites": [["Ca", "2c", 0.25, 0.25, 0.3323], ["Ga", "2c", 0.25, 0.25, 0.7759], ["Al", "2a", 0.75, 0.25, 0]], "relaxed_in": "r²SCAN", "starting_structure": "a calculated one from the Alexandria database"}, "ground_state": {"method": "r²SCAN", "program": "dft", "energy_above_hull_meV_per_atom": 7, "magnetic_order": "none"}, "notes_on_the_results": {"notes": ["The plasma frequency is 3.80 eV in the ab plane and 1.33 along c, with a root mean square of 3.20. On their own k-mesh, these sums have 0.27 states per eV and atom at the Fermi level.", "The resistivity times λ is 21.6 × 10⁻¹⁶ Ω m² in the ab plane and 108 along c, with a harmonic mean of 29.4.", "A check of the slopes at some points suggests that the interpolation makes the plasma frequency about 4% too low.", "The remaining notes are on the crystal's structure and ground state.", "Another structure of this formula, one from Alexandria in space group Pnma, lies 6 meV per atom below the crystal."]}, "run_times": {"this_property": ["r²SCAN single point with band energies, 2 runs (6 atoms, 384 k-points): 19 s (bands at 72 k-points) and 21 s (bands at 147 k-points) on 4 vCPUs (Intel Xeon).", "r²SCAN single point with band energies, 15 runs (6 atoms, 384 k-points): from 6 s (bands at 320 k-points) to 47 s (bands at 3,289 k-points) on 16 vCPUs (Intel Xeon), summing to 4.5 min.", "BoltzTraP2, band interpolation and Boltzmann transport, 5 runs (6 atoms, 5 bands): from 3 s (72 irreducible k-points) to 43 s (2,448 irreducible k-points) on 4 vCPUs (AMD EPYC), summing to 62 s.", "BoltzTraP2, band interpolation and Boltzmann transport, 2 runs (6 atoms, 5 bands): 3.7 min (6,578 irreducible k-points) and 16 min (13,540 irreducible k-points) on 32 vCPUs.", "Together these used 12 vCPU-hours."]}}